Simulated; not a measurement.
{"formula": "Ca4AsPO", "space_group": "I4mm", "property": "effective masses", "method": {"name": "r²SCAN without spin–orbit coupling or phonons, as the bare bands' conductivity masses, averaged over each edge's carriers at 300 K", "program": "The DFT code and BoltzTraP2 26.3.1", "known_error": "In our tests against HSE06 with spin–orbit coupling, r²SCAN's mean masses were 8% off for the electrons of 12 semiconductors and 13% off for the holes of nine, which were mostly too light."}, "notes": ["A carrier's mass is the harmonic mean over directions.", "The distance to the next band is the least at one k-point, among the states within 0.1 eV of the edge.", "Coordinates of k are in the reciprocal axes of the conventional cell.", "The remaining notes are on the crystal's structure and ground state.", "The gap in r²SCAN is typically 20 to 30% too narrow, by our tests."], "values": {"electron_mass_mₑ": 0.33, "electron_masses_by_direction_mₑ": {"in the ab plane": 0.25, "along c": 1.1}, "electron_density_of_states_mass_mₑ": 0.39, "effective_density_of_conduction_states_at_300_K_per_cm3": 6.1e+18, "conduction_bottom_at": "zone-boundary point k = (0, 0, 1)", "distance_to_the_next_conduction_band_eV": 0.64, "hole_mass_mₑ": 0.85, "hole_masses_by_direction_mₑ": {"in the ab plane": 0.91, "along c": 0.74}, "hole_density_of_states_mass_mₑ": 1.4, "effective_density_of_valence_states_at_300_K_per_cm3": 4.1e+19, "valence_top_at": "Γ", "distance_to_the_next_valence_band_eV": 0.0}, "structure": {"cell": {"a": 4.508, "c": 15.245}, "sites": [["Ca", "2a", 0, 0, 0], ["Ca", "2a", 0, 0, 0.3455], ["Ca", "4b", 0, 0.5, 0.1679], ["As", "2a", 0, 0, 0.8071], ["P", "2a", 0, 0, 0.5342], ["O", "2a", 0, 0, 0.164]], "relaxed_in": "r²SCAN", "starting_structure": "a calculated one from the Alexandria database"}, "ground_state": {"method": "r²SCAN", "program": "dft", "energy_above_hull_meV_per_atom": 1, "magnetic_order": "none"}, "run_times": {"this_property": ["r²SCAN single point with band energies, 4 runs (7 atoms, 75 k-points): from 11 s (bands at 48 k-points) to 19 s (bands at 96 k-points) on 4 vCPUs (AMD EPYC), summing to 59 s.", "r²SCAN single point with band energies, 2 runs (7 atoms, 75 k-points, bands at 320 k-points): 8 to 9 s each on 16 vCPUs (AMD EPYC).", "BoltzTraP2, band interpolation and Boltzmann transport (7 atoms, 4 bands, 448 irreducible k-points): 15 s on 4 vCPUs (Intel Xeon).", "Together these used 9.5 vCPU-minutes."]}}